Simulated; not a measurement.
{"formula": "SrFe12O19", "space_group": "P6_3/mmc", "property": "electric field gradients and quadrupole couplings", "method": {"name": "r²SCAN+U (U = 2.5 eV on Fe)", "program": "dft", "known_error": "In our tests on 74 crystals, none a known magnet or with a U, 83 quadrupole couplings lay typically 10% from the measured ones, but small ones can be far off, and in four salts with nearly degenerate d orbitals Fe's Mössbauer splittings were mostly 1.6 to 3 times too large."}, "notes": ["The gradients are for atoms at rest. Vzz is the tensor's principal value of largest size. A coupling is the size of eQVzz/h, for the isotope's tabulated quadrupole moment Q (Stone, IAEA, INDC(NDS)-0833, 2021). A site's number counts its element's sites in the structure's order.", "The gradients are those of the magnetic state, whose order, uneven filling of the orbitals or slight distortion can give a site a gradient or an asymmetry that the structure's symmetry forbids. Where it makes a site's atoms differ, the largest is given. An NQR line leaves out the hyperfine field of that order, which would split it.", "The remaining notes are on the crystal's structure and ground state.", "In our tests on oxides, the gap in r²SCAN with a U missed measured ones by 0.5 eV on average, and was about as often too wide as too narrow.", "r²SCAN+U can choose the wrong magnetic order, or give one to a crystal that really has none."], "caution": "Some of these results are doubtful; see the notes after them.", "structure": {"cell": {"a": 5.901, "c": 23.041}, "sites": [["Sr", "2c", "1/3", "2/3", 0.25], ["Fe", "2a", 0, 0, 0], ["Fe", "2b", 0, 0, 0.25], ["Fe", "4f", "1/3", "2/3", 0.5272], ["Fe", "4f", "1/3", "2/3", 0.6909], ["Fe", "12k", 0.1688, 0.3376, 0.1092], ["O", "4e", 0, 0, 0.1521], ["O", "4f", "1/3", "2/3", 0.0553], ["O", "6h", 0.8181, 0.6362, 0.25], ["O", "12k", 0.1569, 0.3138, 0.5526], ["O", "12k", 0.4957, 0.9914, 0.1514]], "relaxed_in": "r²SCAN+U (U = 2.5 eV on Fe)", "starting_structure": "a measured one from the Crystallography Open Database"}, "values": {"sites": {"Sr": {"Vzz_1e21_V_per_m2": -2.46, "asymmetry": 0.0, "isotope": "87Sr", "quadrupole_coupling_size_MHz": 18.1, "highest_NQR_line_MHz": 3.02}, "Fe1": {"Vzz_1e21_V_per_m2": 0.24, "asymmetry": 0.0}, "Fe2": {"Vzz_1e21_V_per_m2": 12.9, "asymmetry": 0.0}, "Fe3": {"Vzz_1e21_V_per_m2": 0.93, "asymmetry": 0.0}, "Fe4": {"Vzz_1e21_V_per_m2": 1.79, "asymmetry": 0.0}, "Fe5": {"Vzz_1e21_V_per_m2": 2.3, "asymmetry": 0.78}, "O1": {"Vzz_1e21_V_per_m2": 1.38, "asymmetry": 0.0, "Vzz_axis": "along c", "isotope": "17O", "quadrupole_coupling_size_MHz": 0.853, "highest_NQR_line_MHz": 0.256}, "O2": {"Vzz_1e21_V_per_m2": 3.74, "asymmetry": 0.0, "Vzz_axis": "along c (towards a neighbouring Fe)", "isotope": "17O", "quadrupole_coupling_size_MHz": 2.32, "highest_NQR_line_MHz": 0.695}, "O3": {"Vzz_1e21_V_per_m2": 4.67, "asymmetry": 0.5, "Vzz_axis": "at right angles to c (towards a neighbouring Fe)", "isotope": "17O", "quadrupole_coupling_size_MHz": 2.89, "highest_NQR_line_MHz": 0.83}, "O4": {"Vzz_1e21_V_per_m2": 3.31, "asymmetry": 0.07, "Vzz_axis": "towards a neighbouring Fe", "isotope": "17O", "quadrupole_coupling_size_MHz": 2.05, "highest_NQR_line_MHz": 0.615}, "O5": {"Vzz_1e21_V_per_m2": -3.72, "asymmetry": 0.95, "Vzz_axis": "at 81° to its shortest bond (to Fe)", "isotope": "17O", "quadrupole_coupling_size_MHz": 2.3, "highest_NQR_line_MHz": 0.613}}}, "ground_state": {"method": "r²SCAN+U", "program": "dft", "energy_above_hull_meV_per_atom": 1, "magnetic_order": "ferrimagnetic"}, "notes_on_the_results": {"notes": ["By Löwdin's projections, O2's p orbital along the axis of Vzz holds 1.68 electrons, and the two across it 1.77 each on average; O3's p orbital along the axis of Vzz holds 1.65 electrons, and the two across it 1.75 each on average; O5's p orbital along the axis of Vzz holds 1.78 electrons, and the two across it 1.70 each on average. These counts move charge from anions to cations, so they compare only between sites with like neighbours, and to about 0.03 electron. In our tests an imbalance of under 0.2 electron followed the gradient poorly.", "Where the asymmetry is near 1, Vzz's sign and axis say little."]}, "run_times": {"this_property": ["r²SCAN+U single point with electric field gradients (64 atoms, 98 k-points, spin-polarised): 2.5 min on 16 vCPUs (AMD EPYC).", "r²SCAN+U single point (64 atoms, 98 k-points, spin-polarised): 2.9 min on 16 vCPUs (AMD EPYC).", "Together these used 85 vCPU-minutes."]}}